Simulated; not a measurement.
{"material": "amorphous Ge₃₅Te₄₄Se₂₁", "nominal_atomic_percent": {"Ge": 35.0, "Se": 21.0, "Te": 44.0}, "how_its_cells_were_made": "A learned potential (a NEP) cooled 6 melts of about 100 atoms (starting temperature 1200 K) at 0.7 K/ps, under 0.3 GPa, and another, PET-MAD, annealed them. VASP, in r²SCAN+rVV10 without spin, then relaxed each glass's atoms and volume at 0 K. The melts were cooled under a load, which was chosen to bring six trial glasses near their measured densities. So fast a quench leaves more disorder than a real glass has, and the composition may really crystallise or unmix.", "cells": 6, "density": {"method": "The volume that VASP's r²SCAN+rVV10 gave after the learned potential's quench.", "known_error": "It was about 4% under the measured density in 32 chalcogenide glasses and films.", "g_per_cm3": 5.07}, "thermal_conductivity": {"method": "Calculated by the harmonic theory of Allen and Feldman, in r²SCAN+rVV10 without spin, by our plane-wave PAW DFT code. That relaxed each cell's atoms again at its volume, to 0.003 eV/Å, and found its force constants by perturbation theory, at 300 eV and Γ. They were interpolated to 4×4×4 wavevectors, with the long-ranged forces of the Born charges. Those forces are left out in cells 3 and 6, where the filled and empty levels at that k-point, which may be a defect's, lie within 0.5 eV, and the levels there are smeared by 0.05 eV. A mode's diffusivity sums its couplings to the others by the heat flux, and we gave that sum's delta function a Gaussian's standard deviation of 0.32 to 0.33 meV, which is four spacings of the lower half of the modes. The modes have Bose–Einstein statistics, and the structure is frozen at every temperature. Anharmonicity, the long free paths of sound waves, any electrons' heat and a film's interfaces are left out.", "known_error": "It usually reads low, and it failed its check on changes. For about 35 chalcogenide glasses and films at room temperature, it gave a median of about 0.75 of the measured value, and 0.6 to 1.15 for eight in ten. Most bulk selenides read about 0.7, as did Ge₂Sb₂Te₅, the best-measured film, while one laboratory's films and two Te-rich glasses mostly read high. It followed the changes among bulk Ge–Ga–Se glasses, but among like tellurides it did worse than assuming none. Other temperatures are unchecked, and many such glasses soften or crystallise below 600 K.", "numerical_tests": "In tests on about ten chalcogenide cells, another k-point moved the value at 300 K by up to 4%, and the recommended 500 eV by about 1% at most. Leaving out the Born charges' forces lowered it by 2 to 6%. VASP's force constants, with our own sum, gave 7% more in one cell. Twice the atoms moved GeSe₂'s by −1 ± 3%.", "at_300_k_w_per_m_k": 0.139, "its_standard_error_over_the_cells": 0.002, "by_cell_at_300_k_w_per_m_k": {"1": 0.138, "2": 0.138, "3": 0.148, "4": 0.138, "5": 0.138, "6": 0.133}, "thermal_diffusivity_at_300_k_mm2_per_s": 0.112, "by_temperature_w_per_m_k": {"100 K": 0.13, "150 K": 0.135, "200 K": 0.137, "250 K": 0.138, "300 K": 0.139, "400 K": 0.14, "500 K": 0.14, "600 K": 0.14}}, "minimum_thermal_conductivity": {"method": "Cahill and Pohl's formula, for comparison, with the speeds of sound from Voigt's averages of VASP's r²SCAN+rVV10 elastic constants. For those a learned potential proposed how the ions follow a strain.", "known_error": "It reads high. For about 35 chalcogenides, the value at 300 K was a median 1.3 times the measured one, and 1.1 to 2.1 for eight in ten. Such cells' Young's moduli average about 14% under the measured ones, so the speeds are probably a little low.", "longitudinal_and_transverse_speeds_km_per_s": [2.32, 1.29], "at_300_k_w_per_m_k": 0.27, "at_high_temperature_w_per_m_k": 0.27}, "thermodynamics": {"method": "Our harmonic sums over the same r²SCAN+rVV10 modes of our DFT code, at constant volume.", "known_error": "They weren't checked against measurements. They leave out anharmonicity, expansion, the glass transition and the configurational entropy.", "heat_capacity_j_per_g_k": {"100 K": 0.191, "150 K": 0.22, "200 K": 0.233, "250 K": 0.24, "300 K": 0.244, "400 K": 0.248, "500 K": 0.25, "600 K": 0.252}, "vibrational_entropy_at_300_k_j_per_k_and_mole_of_atoms": 44.5, "zero_point_energy_mev_per_atom": 23.0}, "vibrations": {"method": "Our sums over the same harmonic r²SCAN+rVV10 modes and Allen–Feldman diffusivities of our DFT code, with the cells pooled. A participation ratio is 1 where all atoms share a mode's energy equally.", "known_error": "They weren't checked against measurements. In four cells of various glasses, VASP's wavenumbers agreed within about 5 cm⁻¹ (root mean square). So small a cell describes the lowest band poorly, and overstates a localised mode's participation ratio.", "columns": ["per cent of the modes", "their mean diffusivity in mm²/s", "per cent of the conductivity at 300 K", "their mean participation ratio at Γ", "per cent of the infrared intensity at Γ, by the Born charges of cells 1, 2, 4 and 5"], "by_wavenumber_per_cm": {"0 to 20": [2.7, 0.482, 12.1, 0.32, 1.1], "20 to 40": [9.9, 0.283, 25.8, 0.43, 2.9], "40 to 60": [13.4, 0.201, 24.8, 0.45, 4.3], "60 to 80": [13.7, 0.144, 18.0, 0.45, 5.4], "80 to 100": [11.2, 0.095, 9.7, 0.38, 6.3], "100 to 120": [5.4, 0.058, 2.9, 0.25, 4.7], "120 to 140": [5.4, 0.027, 1.3, 0.15, 7.1], "140 to 160": [5.8, 0.022, 1.1, 0.14, 7.1], "160 to 180": [5.4, 0.014, 0.6, 0.09, 6.9], "180 to 200": [4.5, 0.016, 0.6, 0.09, 9.6], "200 to 220": [5.9, 0.019, 0.9, 0.11, 10.7], "220 to 240": [6.3, 0.021, 1.1, 0.12, 12.2], "240 to 260": [4.4, 0.017, 0.6, 0.1, 11.0], "260 to 280": [3.3, 0.01, 0.3, 0.07, 6.4], "280 to 300": [2.3, 0.005, 0.1, 0.06, 3.7], "300 to 320": [0.4, 0.004, 0.0, 0.04, 0.7]}}, "dielectric_response": {"method": "Perturbation theory in r²SCAN+rVV10 by our DFT code, on one shifted k-point, with the ions' part from the harmonic modes at Γ. One soft mode can dominate that part in a cell, so these are medians over cells 1, 2, 4 and 5.", "known_error": "These weren't checked against measurements, and defect levels in a quenched cell's gap can inflate them. In 99 chalcogenide cells the electronic constant was a median 6% above that of a method in VASP, and the static one 9%. In cells 1, 2, 4 and 5, the program warned that the k-points may be too few for this response.", "electronic_dielectric_constant": 12.8, "static_dielectric_constant": 25.6, "mean_born_charges_e": {"Ge": 2.19, "Se": -1.77, "Te": -0.9}}, "run_times": ["r²SCAN+rVV10 relaxation, perturbation theory with a field and Allen–Feldman sums in our DFT code, 4 runs (100 atoms): 1,187 to 2,488 s each on 16 vCPUs (AMD EPYC).", "r²SCAN+rVV10 relaxation, perturbation theory and Allen–Feldman sums in our DFT code, 2 runs (100 atoms): 1,064 to 1,144 s each on 16 vCPUs (AMD EPYC)."]}